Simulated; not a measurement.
{"film": "amorphous In–Zn oxide (In:Zn = 1:2)", "defect": "one added H", "method": "Plane-wave PAW DFT in VASP 6.6.1, with the potentials In_d, Ga_d_GW, Zn, O and H, at 450 eV, in a periodic amorphous cell of about 72 metal atoms, made self-consistent at the one k-point (¼, ¼, ¼). Each run begins with a rough one in PBEsol, which in a charged cell gives a BRMIX warning, as it starts from neutral atoms. Every run is a single point at a structure that r²SCAN relaxed in our DFT code, in a cell that a learned potential had quenched. A defect's structure is a minimum from a search about one site. It needn't be the lowest there, nor its charge the stable one. The cell has one defect for about 100 O, and a uniform background cancels any charge. Its O are matched to the perfect film's by the least movement, which also names any vacant site, and a distance from the defect is from the nearest of that site and its H. r²SCAN and LAK are meta-GGAs, and HSE06 is a screened hybrid. A quadrupole coupling, as NMR sees it, is C_Q = eQV_zz/h, where V_zz is the largest principal value in size of the electric field gradient at the nucleus, with the atoms at rest and no spin. η is that tensor's asymmetry, from 0 to 1, and near 1 the sign of C_Q means little. Q is 2.85783 for ²H, −25.58 for ¹⁷O, 772 for ¹¹⁵In, 107 for ⁷¹Ga and 122 for ⁶⁷Zn, in mb (Pyykkö, Mol. Phys. 116, 1328, 2018), the last good to 8%. The cores are frozen, so their polarisation is left out. The atoms described are any H, any hydroxyl's O, the nearest metal to any H on metal and, where electrons are trapped, the nearby metal or pair of metals whose spheres gain most s electrons in r²SCAN. Beside an H, those must also match the metals that hold the electrons in our DFT code. If that leaves no O or no metal, the most changed one is added, which is that within 4 Å whose 1s level the defect moves most, up or down. In, Ga and Zn count as bonded to O within 2.65, 2.35 and 2.5 Å, and to H within 2.45, 2.2 and 2.25, and H to O within 1.3.", "film's_making": "The film is modelled by 7 cubic, periodic and stoichiometric cells of 156 atoms, with no surface and no hydrogen of their own. A learned potential cooled each from a melt, at 10 K/ps from 1,900 to 700 K, at no pressure. 1 more of this film's cells was dropped for beginning to crystallise. r²SCAN relaxed the cells to zero pressure, though a cube keeps a shear stress of about 1 GPa, and aged them: it put a vacancy (neutral, and +2) or a proton at each O, or a hydride beside each metal atom, relaxed, undid that and relaxed again, and kept any form that was over 0.04 eV lower with no O–O or metal–metal bond. A wider search can still find lower ones. A sputtered or ALD film isn't made so, and its structure may differ.", "known_errors": "Against PySCF's r²SCAN with all electrons in 11 small molecules, the gradients at In, Ga and Zn were on average 10 to 12% too small with the usual potentials, and 2 to 4% with semicore ones, which free the next s and p shells. With either they were about 4% too small at O, and 3% too large at H. In four cells of amorphous InGaZnO₄, semicore potentials raised In's by 10%, Ga's by 9% and Zn's by 4%. No value here is corrected for that. In five defects' cells with the usual potentials, a cutoff of 600 eV or four k-points moved an element's in r²SCAN by under 1% on average. No larger cell was tried, and no second code has repeated a film.", "lab_check": "Against seven measured couplings of Zn, Ga and O in crystalline oxides and hydroxides, r²SCAN's median miss was 20%, which misses our bar of 15%, LAK's 20% and HSE06's 18%. r²SCAN's were 20 to 26% too small at three Ga, 43% at the one Zn, and up to 17% too large at three O. With semicore potentials, which we tried afterwards, its median miss was 18%. We found none at In or H, or in a film.", "series": "Quadrupole couplings: added H atoms in amorphous In–Zn oxide (In:Zn = 1:2)", "cell": {"name": "cell 4, site 102", "atoms_with_no_defect": "In24 Zn48 O84", "side_Å": 12.48, "film's_density_g/cm³": 6.17}, "charge": "−1", "hydrogen_is": "H on metal", "atoms_within_4_Å_of_the_defect_or_described_below,_by_their_numbers_in_this_cell,_xyz_in_Å": "H 156: 0.00 0.00 0.00; Zn 40: -0.24 -0.14 1.58; In 5: -0.09 0.78 -1.64; Zn 34: 1.98 -1.30 -0.10; O 140: -0.79 -1.41 -1.73; O 118: 2.03 0.27 -1.32; O 137: 1.58 -0.79 1.88; O 102: -0.83 1.81 1.66; O 135: -2.18 1.05 -1.05; O 148: -0.92 -1.96 1.68; Zn 36: -0.88 -2.73 -0.18; O 133: 0.65 2.80 -0.78; Zn 53: -2.67 1.36 0.86; Zn 26: 1.17 2.10 2.08; In 10: -2.90 -0.99 -1.10; O 121: 1.08 -3.08 -0.04; Zn 31: -0.77 3.42 0.32; O 100: 2.89 1.78 1.12; O 110: -3.38 -0.46 1.07; In 1: 2.81 2.27 -0.99; In 21: 0.95 -2.85 2.34; O 83: 0.21 1.32 -3.60; Zn 57: 3.56 0.10 1.63", "about_this_form": ["This form came from a search for H on metal, which usually isn't the lowest at this charge: in r²SCAN a hydroxyl beside a metal–metal bond is often lower."], "nuclei": [{"nucleus": "²H of atom 156", "is": "an H on metal", "neighbours_(and_how_many_O_each_metal_has)": "Zn at 1.60 Å (3 O), In at 1.82 Å (5 O); nearest O at 2.37 and 2.43 Å", "C_Q_MHz": {"r²SCAN": 0.099, "LAK": 0.102, "HSE06": 0.102}, "η": {"r²SCAN": 0.11, "LAK": 0.11, "HSE06": 0.11}}, {"nucleus": "¹⁷O of atom 140", "is": "the most changed O within 4 Å", "neighbours_(and_how_many_O_each_metal_has)": "Zn at 1.88 Å (4 O), Zn at 2.04 Å (4 O), In at 2.24 Å (6 O), In at 2.30 Å (5 O)", "from_the_defect_Å": 2.37, "in_the_perfect_film": "Zn at 1.93 Å (4 O), Zn at 2.07 Å (4 O), In at 2.22 Å (5 O), In at 2.30 Å (6 O)", "moved_from_there_Å": 0.24, "in_the_perfect_film_in_r²SCAN": {"C_Q_MHz": 3.42, "η": 0.44}, "C_Q_MHz": {"r²SCAN": 3.51, "LAK": 3.37, "HSE06": 3.64}, "η": {"r²SCAN": 0.51, "LAK": 0.51, "HSE06": 0.49}}, {"nucleus": "⁶⁷Zn of atom 40", "is": "the nearest metal to an H on metal", "neighbours": "O at 1.95, 1.96 and 2.03 Å; H at 1.60 Å; nearest metal Zn at 2.69 Å", "from_the_defect_Å": 1.6, "in_the_perfect_film": "O at 1.91, 1.91 and 1.93 Å; nearest metal Zn at 2.77 Å", "moved_from_there_Å": 0.21, "in_the_perfect_film_in_r²SCAN": {"C_Q_MHz": 46.3, "η": 0.34}, "C_Q_MHz": {"r²SCAN": -14.6, "LAK": -14.7, "HSE06": -15.1}, "η": {"r²SCAN": 0.52, "LAK": 0.46, "HSE06": 0.46}}], "other_atoms_within_4_Å": {"columns": "the atom (and its neighbours), its distance from the defect in Å, C_Q in MHz in the perfect film in r²SCAN, the same here in r²SCAN, LAK and HSE06, and η here in r²SCAN", "rows": ["In 5 (5 O and 1 H, was 5 O) 1.82 -132 -278 -280 -295 0.80", "Zn 34 (4 O) 2.37 14.8 16.4 16.8 16.8 0.45", "O 118 (In2Zn2) 2.43 1.92 -2.55 -2.51 -2.62 0.43", "O 137 (InZn4, was InZn3) 2.58 -1.19 -1.26 -1.23 -1.35 0.21", "O 102 (Zn5) 2.59 2.95 3.22 3.13 3.27 0.20", "O 135 (In3Zn) 2.64 2.05 1.87 1.81 1.89 0.63", "O 148 (InZn3) 2.74 1.24 -1.04 -1.00 -1.09 0.66", "Zn 36 (4 O) 2.88 -24.6 25.3 25.8 25.8 0.77", "O 133 (In2Zn2) 2.98 2.84 2.55 2.40 2.70 0.23", "Zn 53 (4 O) 3.12 22.0 19.4 19.8 19.7 0.90", "Zn 26 (4 O) 3.18 25.5 23.7 24.1 24.0 0.52", "In 10 (6 O) 3.26 -154 161 160 170 0.97", "O 121 (InZn3) 3.26 2.51 -2.86 -2.62 -3.01 0.77", "Zn 31 (4 O) 3.52 27.1 23.1 23.5 23.6 0.62", "O 100 (In2Zn2) 3.57 0.99 1.19 1.20 1.12 0.79", "O 110 (In2Zn2) 3.58 -3.27 -3.29 -3.09 -3.53 0.68", "In 1 (6 O) 3.75 -171 123 122 129 0.95", "In 21 (6 O) 3.81 215 229 227 241 0.67", "O 83 (InZn2) 3.84 5.24 5.42 5.10 5.66 0.42", "Zn 57 (5 O, was 4 O) 3.92 -23.0 -23.8 -24.2 -24.7 0.94"]}, "run_times": ["r²SCAN ground state, with core levels and field gradients, in VASP, 2 runs (156 to 157 atoms): 508 to 675 s each on 16 vCPUs (AMD EPYC, Intel Xeon).", "LAK ground state, with core levels and field gradients, in VASP (157 atoms): 675 s on 16 vCPUs (AMD EPYC).", "HSE06 ground state, with core levels and field gradients, in VASP (157 atoms): 2,411 s on 16 vCPUs (AMD EPYC)."]}